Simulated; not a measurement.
{"formula": "MgIn2VO6", "space_group": "P1", "property": "effective masses", "method": {"name": "r²SCAN+U without spin–orbit coupling or phonons, as the bare bands' conductivity masses, averaged over each edge's carriers at 300 K", "program": "The DFT code and BoltzTraP2 26.3.1"}, "notes": ["A carrier's mass is the harmonic mean over directions.", "The distance to the next band is the least at one k-point, among the states within 0.1 eV of the edge.", "A density-of-states mass is that of one band with both spins which would hold as many carriers.", "Spin–orbit coupling on its heavy atoms can change the masses markedly.", "The moments are held in their order, which a real crystal may have lost at 300 K. Another order, even of nearly the same energy, can halve or double a heavy mass.", "These masses can depend strongly on the U, and with the same U two codes differed by a quarter in one of our tests. Real carriers in such a crystal may hop as small polarons, which are left out.", "Coordinates of k are in the reciprocal axes of the conventional cell.", "The remaining notes are on the crystal's structure and ground state.", "r²SCAN+U can choose the wrong magnetic order, or give one to a crystal that really has none.", "A U can give moments to a compound with one d electron that really has none, as it does the metal SrVO₃, and VO₂, whose ions really pair."], "caution": "Some of these results are doubtful; see the notes after them.", "values": {"electron_mass_mₑ": 2.4, "electron_masses_by_direction_mₑ": {"at 21° from [110]": 1.7, "at 10° from [1−1−1]": 2.0, "at 23° from [01−1]": 7.4}, "electron_density_of_states_mass_mₑ": 1.6, "effective_density_of_conduction_states_at_300_K_per_cm3": 4.9e+19, "conduction_bottom_at": "zone-boundary point k = (0.5, 0.5, 0)", "distance_to_the_next_conduction_band_of_its_spin_eV": 0.32, "distance_to_the_conduction_bottom_of_the_other_spin_eV": 0.75, "hole_mass_mₑ": 4.8, "hole_masses_by_direction_mₑ": {"at 23° from [1−11]": 3.0, "at 12° from [111]": 4.8, "at 15° from [10−1]": 14}, "hole_density_of_states_mass_mₑ": 4.8, "effective_density_of_valence_states_at_300_K_per_cm3": 2.7e+20, "valence_top_at": "near k = (0.63, 0.46, 0.33)", "distance_to_the_next_valence_band_of_its_spin_eV": 1.43, "distance_to_the_valence_top_of_the_other_spin_eV": 1.36}, "structure": {"cell": {"a": 5.227, "b": 5.296, "c": 5.541, "alpha": 61.62, "beta": 89.63, "gamma": 60.68}, "sites": [["Mg", "1a", 0, 0, 0], ["In", "1a", 0.2897, 0.4306, 0.8494], ["In", "1a", 0.78, 0.4452, 0.3431], ["V", "1a", 0.4955, 0.0069, 0.4854], ["O", "1a", 0.1293, 0.5046, 0.1973], ["O", "1a", 0.2446, 0.9206, 0.6848], ["O", "1a", 0.3777, 0.9257, 0.1981], ["O", "1a", 0.6217, 0.1654, 0.6892], ["O", "1a", 0.7024, 0.1791, 0.2002], ["O", "1a", 0.8607, 0.5446, 0.6773]], "relaxed_in": "r²SCAN+U (U = 1 eV on V)", "starting_structure": "a calculated one from the Alexandria database"}, "ground_state": {"method": "r²SCAN+U", "program": "dft", "energy_above_hull_meV_per_atom": 65, "magnetic_order": "ferromagnetic", "kind_of_order_is_decided_in_this_method": false}, "notes_on_the_results": {"notes": ["The gap of these bands, 1.09 eV, is well under HSE06's, 2.66, but HSE06 can overstate the gaps of such compounds, so either may be the nearer.", "The remaining notes are on the crystal's structure and ground state.", "The magnetic order is undecided, since the lowest states are too close to rank with confidence.", "The gap depends on the order: in r²SCAN+U and on the same k-points, another state, with opposed spins and no net moment, has a gap that is 0.15 eV wider."], "on_the_method": {"known_error": "We have no test on magnets or on bands as narrow as its holes', whose masses depend strongly on the functional and the U, and whose real carriers often hop as small polarons."}}, "run_times": {"this_property": ["r²SCAN+U single point with band energies, 6 runs (10 atoms, 384 k-points, spin-polarised): from 22 s (bands at 1 k-point) to 41 s (bands at 320 k-points) on 16 vCPUs (AMD EPYC), summing to 3.2 min.", "BoltzTraP2, band interpolation and Boltzmann transport (10 atoms, 3 bands, 575 irreducible k-points): 21 s on 4 vCPUs (AMD EPYC).", "Together these used 53 vCPU-minutes."]}}